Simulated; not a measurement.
{"formula": "TmNiSb", "space_group": "F-43m", "property": "piezoelectric response", "method": {"name": "r²SCAN, from the Berry phases and stresses of strained cells, the Born charges and the vibrations at Γ, at 0 K", "program": "our DFT code", "known_error": "In our tests of r²SCAN on three crystals like wurtzite, d₃₃ was 2 to 20% from the measured one, and a soft crystal's coefficients, or those whose electrons' and atoms' parts largely cancel, can be much further off; none of those tests used our PAW files with 4f in the core."}, "notes": ["The coefficients are the independent ones of one domain, in Voigt's notation, with x along a and y in the plane of a and b. e is for a held strain, and d for a free crystal. Both change sign in the inverted crystal.", "The values leave out spin–orbit coupling.", "The remaining notes are on the crystal's structure and ground state.", "Tm is calculated as trivalent, with its 4f electrons held in the core, so their moment and levels are left out. Its PAW file is pslibrary's, regenerated with an added f projector that was set by agreement with VASP.", "Tm's empty 4f level may really lie below the conduction band, and narrow the gap.", "The ground state's values with spin–orbit coupling are our DFT code's without it, plus the changes that VASP finds in r²SCAN, since our DFT code can't add it with our PAW files that hold 4f electrons in the core."], "caution": "The crystal's structure or ground state is in some doubt; see the notes after the results.", "values": {"largest_longitudinal_e_C_per_m2": 0.36, "largest_longitudinal_d_pC_per_N": 3.0, "largest_shear_d_pC_per_N": 5.2, "size_of_hydrostatic_d_pC_per_N": 0.0, "largest_longitudinal_g_mV_m_per_N": 17.2, "largest_thickness_coupling_k2_percent": 0.4, "largest_shear_thickness_coupling_k2_percent": 0.9, "largest_clamped_film_e31f_C_per_m2": 0.36, "largest_harvesting_figure_GPa": 0.76, "e_C_per_m2": {"e14": 0.31}, "d_pC_per_N": {"d14": 5.2}, "elastic_constants_GPa": {"C11": 214, "C12": 49.6, "C44": 59.5}}, "structure": {"cell": {"a": 6.247}, "sites": [["Tm", "4a", 0, 0, 0], ["Ni", "4c", 0.25, 0.25, 0.25], ["Sb", "4b", 0.5, 0.5, 0.5]], "relaxed_in": "r²SCAN", "starting_structure": "a measured one from the Crystallography Open Database"}, "ground_state": {"method": "r²SCAN", "program": "our DFT code", "energy_above_hull_meV_per_atom": 0, "magnetic_order_without_4f_moments": "none"}, "notes_on_the_results": {"notes": ["The longitudinal e is largest in size along [111], at +0.36 C/m². Of that, +0.01 comes from the electrons with the atoms held, and +0.35 from the atoms' shifts, to which the vibration at 182 cm⁻¹ (83% Ni and 11% Sb, by kinetic energy) gives +0.21.", "A plate's most nearly longitudinal thickness vibration has a coupling k² of up to 0.4%, with the plate's normal along [111]. Along it, the static permittivity with the cell held is 19.5, and the stiffness against stretching is 184 GPa. A shear thickness vibration's k² is up to 0.9%, with the normal along [110]. Its motion is along (x, y, z) = (0.00, 0.00, 1.00), with an e of 0.31 C/m² in size and a stiffness at zero field of 59.5 GPa. The static permittivity along that normal is 19.5.", "In a film that its substrate holds in the plane, the transverse coefficient e₃₁,f, which is the charge on its faces for a stretch in the plane, is up to 0.36 C/m² in size, with the film's normal along (x, y, z) = (0.39, 0.39, 0.83). With that normal, e₃₁,f is −0.36 C/m² for a stretch along (x, y, z) = (0.71, −0.71, 0.00), against −0.07 for one across that. Of the −0.36, −0.01 comes from the electrons with the atoms held, and −0.35 from the atoms' shifts, to which the vibration at 182 cm⁻¹ (83% Ni and 11% Sb, by kinetic energy) gives −0.21. The harvesting figure e₃₁,f²/ε is up to 0.76 GPa, with the normal along (x, y, z) = (0.39, 0.39, 0.83), where the film's relative permittivity is 19.6.", "In size, the largest longitudinal d is 3.0 pC/N, along [111]. The largest voltage coefficient g of a plate with electrodes on its faces, which is d over the free crystal's permittivity, both along its normal, is 17.2 mV m/N, along [111]. The largest shear coefficient of any cut is 5.2 pC/N in size, with the field along [001], and the shear in the plane normal to the field. The crystal isn't polar, so an equal pressure on all sides gives no polarisation.", "The remaining notes are on the crystal's structure and ground state.", "Without spin–orbit coupling, a narrow gap in r²SCAN of a compound of Sb, Te, Hg or Tl can be too wide as well as too narrow."]}, "run_times": {"this_property": ["Our DFT code, r²SCAN DFPT Γ-point phonons, permittivity and Born charges with their ground state (3 atoms, 7×7×7 k-mesh, 10×10×10 non-uniform k-mesh for the field's response in a reduced basis): 1.8 min on 4 vCPUs (AMD EPYC).", "Our DFT code, r²SCAN single point with Berry-phase polarisation, 3 runs (3 atoms, 8×8×8 k-mesh): 10 to 20 s each on 4 vCPUs (AMD EPYC), summing to 48 s.", "Together these used 10 vCPU-minutes."]}}